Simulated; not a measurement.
{"title": "Solution and diffusion of F in amorphous TiSi", "host": "amorphous TiSi", "guest": "F", "method": "Plane-wave PAW DFT in VASP 6.6.1, as means over periodic cells of 100 to 120 atoms that learned potentials quenched. The learned potential PET-MAD-S 1.6 mapped the guest's sites and hops. r²SCAN chose among them, and relaxed the lowest site and the highest saddle. PBEsol and RPBE are single points on those structures, scaled to their own volumes of the host, and may themselves prefer others. The searches, relaxations and vibrations used 400 eV, the k-point (¼, ¼, ¼), Gaussian smearing of 0.15 eV and, for most elements, cheaper PAW files. The final single points used 500 eV, a shifted 2×2×2 mesh and smearing of 0.1 eV, extrapolated to none, with the files F_GW_new, Si, Ti_sv. Atoms were moved without spin. r²SCAN's final run was repeated from starting moments for the glass alone, and for another structure if that or a rough test of its own gained over 0.01 eV. The lower counts, and the other methods have no spin. r²SCAN favours moments, so a few μB in a cell needn't mean that the real glass is magnetic. The potential's own forces on the glass alone were subtracted from it, and we added weak springs against the glass's rearrangements, which it puts too low. Sites and tops were ranked by DFT's single points, less the potential's estimate of their further relaxation, and it also chose the steps of DFT's relaxations. The highest saddle was converged on DFT's forces, has a negative curvature along its mode, and was relaxed to both sides. The energies of the other sites and tops are r²SCAN's single points at structures that the potential relaxed, and so are too high, and can lie over the converged saddle. The chain's neighbours and jumps are all the potential's, and its sample of places is spread evenly over the potential's ranking.", "lab_check": "This sort of case hasn't been checked against measurements. For H in metallic glasses, the same calculation mostly gave barriers that were too high, by 30 to 80%, and too low a D.", "known_errors": "Six cells with H, O or F were repeated in r²SCAN in four ways: on a 3×3×3 mesh, at 600 eV with more exact PAW files, relaxed on the final settings, and in a second program (our DFT code). The activation energy of diffusion moved by at most 0.08 eV or 6%, and the solution energy by at most 0.03 eV or 14% for H, and 0.11 eV or 3% for O and F. The search can err by more. A harder map, from another seed, changed neither energy in three cells with H. In six with O or F it left the solution energy alone, and changed the activation energy by −7 to +3%, or once by −13% through a fall of the glass's own. In three with Cl it moved the solution energy by −0.9 to +0.2 eV (up to 70%), and the activation energy by −8 to +39%. Relaxing four more sites in DFT gave a lower total energy in 2 of 12 cells with O or F, by 8 and 24% of the activation energy, perhaps through falls of the glass's own. No other guest had these tests. They came before a further search, with the guest in each host atom's place, which a cell names if it had it. Between the cells of one glass, the activation energy of diffusion has a standard deviation of about 15%. The solution energy's is 0.06 eV for H in alloys and 0.2 eV in nitrides and carbides (of a typical 0.4 eV), 0.2 to 0.3 eV for N, O and F (about 10%), 0.3 to 0.4 eV for B, C and Cl (35 to 50%), and 0.2, 0.45 and 0.7 eV for He, S and Ar (about 20%). Br's is 0.7 eV, as large as its typical value. A smaller difference between two hosts may be chance.", "the_host": {"cells": "3 periodic cells with no surface, chosen from four or five for a low energy and no strong Bragg peak, though so small a cell can be partly ordered or demixed. Learned potentials quenched them from the melt (NEP89, under 1 GPa, at about 2, 10 and 30 K/ps). The learned PET-MAD-S 1.6 annealed each briefly and kept whichever of 450 or more local disturbances, swaps of unlike atoms among them, lowered it, and r²SCAN relaxed it to about zero stress, in our DFT code, which also gave its density and modulus. Such a glass can still settle further, and a deposited film can be more porous, less pure or crystalline.", "atoms_in_a_cell": {"Si": 54, "Ti": 54}, "density_g_cm3": 4.21, "rough_bulk_modulus_GPa": 140.0}, "definitions": "The guest is one added, neutral atom in a cell of fixed size. No atom is taken out, so a slow reaction with the film could end lower. Its solution energy is that of the lowest site found, over the glass and one atom's share of F₂ gas, in the same method. The activation energy of permeation is that of the highest saddle on the lowest chain of hops found that repeats without end, in whichever direction is easiest, from the same zero, and can be negative. That of diffusion is the difference of the two. Both are for a dilute guest that has found the lowest site, with no pores, surfaces or other guests, and none of the three includes vibrations. A chain restores the glass once in each period, so any easier way that leaves it changed, as by trading places with its atoms, is missed. Sites at which the potential shows that the glass has had a fall of its own aren't used. Where DFT still finds that the glass's moves at the site or the saddle lower it without the guest, that energy counts from the lower glass. The guest's own damage can hide such a fall, and none is taken out of the total energies of the chain and the other places. Vibrations are the guest's own, harmonic, with the host held, and at the saddle the two highest count. All three can be real there, since the unstable mode also moves the host. A zero-point term is to be added to its energy. D can be off by several orders of magnitude, and by most when cold. It's the chain's mean squared jump times the quantum harmonic rate from the lowest site over the highest saddle, with no tunnelling, no other sites filled and no other saddles. Its mean over the cells is geometric. A partial volume comes from the rise in pressure and the host's rough bulk modulus, and so does the estimated change at a relaxed volume, which isn't included in any value. Neighbours are at most 15% farther than the nearest atom, or 28% once each distance is divided by the sum of the two covalent radii. atoms_near gives the x, y and z from the guest, in Å, of the atoms within 3.4 Å. Charges are Bader's.", "means_over_the_cells": {"solution_energy_eV": {"r²SCAN": -3.31, "PBEsol": -2.98, "RPBE": -2.62}, "activation_energy_of_permeation_eV": {"r²SCAN": -1.37, "PBEsol": -1.14, "RPBE": -0.95}, "activation_energy_of_diffusion_eV": {"r²SCAN": 1.94, "PBEsol": 1.83, "RPBE": 1.67}, "zero-point_terms_eV": {"r²SCAN": {"solution_energy": 0.03, "activation_energy_of_permeation": 0.0, "activation_energy_of_diffusion": -0.03}}, "log10_of_D_in_m²_per_s": {"25 °C": {"r²SCAN": -39.1, "PBEsol": -37.3, "RPBE": -34.4, "spread": 4.7}, "100 °C": {"r²SCAN": -32.5, "PBEsol": -31.1, "RPBE": -28.8, "spread": 3.7}, "400 °C": {"r²SCAN": -20.9, "PBEsol": -20.1, "RPBE": -18.8, "spread": 2.1}}, "log10_of_the_ideal_gas's_pressure_in_bar_that_half_fills_the_lowest_site": {"25 °C": {"r²SCAN": -102.5, "PBEsol": -91.2, "RPBE": -79.0, "spread": 23.5}, "100 °C": {"r²SCAN": -80.1, "PBEsol": -71.1, "RPBE": -61.4, "spread": 18.8}, "400 °C": {"r²SCAN": -40.6, "PBEsol": -35.6, "RPBE": -30.2, "spread": 10.4}}}, "methods_agree_on_the_sign_of": {"solution_energy": true, "activation_energy_of_permeation": true}, "methods'_spread_as_a_%_of_the_activation_energy_of_diffusion": 14, "by_cell": {"cell 1": {"search": "On the potential, 220 starts, 100 shakes of the lower sites and 689 rough paths gave sites at 131 places over 1 Å apart, and 70 saddles. No saddles were found to join 11 of the paths that were refined, which count by their highest points. In its further search for the lowest site, 540 starts had the guest in a host atom's place, and that atom in a hole beside it.", "solution_energy_eV": {"r²SCAN": -3.32, "PBEsol": -3.12, "RPBE": -2.64}, "activation_energy_of_permeation_eV": {"r²SCAN": -1.3, "PBEsol": -1.1, "RPBE": -0.92}, "activation_energy_of_diffusion_eV": {"r²SCAN": 2.01, "PBEsol": 2.02, "RPBE": 1.72}, "r²SCAN": {"lowest_site": {"neighbours_Å": "Ti 2.07, Ti 2.12, Ti 2.13, Ti 2.16", "charge_e": -0.86, "cell's_moment_μB": {"with_the_guest": 0.0, "glass_alone": 0.0}, "wavenumbers_per_cm": "283, 321, 408", "partial_volume_Å³": 7.4, "estimated_change_at_a_relaxed_volume_eV": -0.03, "host's_largest_move_Å": "Si 1.89", "without_the_guest": "the glass relaxes to another state, at +0.22 eV on the searches' settings", "atoms_near": "Ti -0.10 -1.88 -0.86; Ti 0.31 1.95 0.76; Ti 1.18 0.56 -1.68; Ti 0.57 -0.87 1.89; Si -1.76 1.80 -0.87; Si 2.49 -1.29 -0.02; Si -2.49 -0.64 1.15; Si 2.74 1.05 1.15; Si -0.68 1.14 3.00"}, "highest_saddle": {"neighbours_Å": "Si 1.93, Ti 2.13, Ti 2.37, Ti 2.54", "charge_e": -0.94, "cell's_moment_μB": {"with_the_guest": 0.0, "glass_alone": 0.0}, "wavenumbers_per_cm": "129i, 216, 281", "partial_volume_Å³": 9.9, "estimated_change_at_a_relaxed_volume_eV": -0.05, "host's_largest_move_Å": "Si 1.62", "without_the_guest": "the glass relaxes back", "atoms_near": "Si 1.91 0.33 -0.04; Ti -1.14 -1.68 0.64; Ti 0.02 0.04 -2.37; Ti -1.09 1.64 1.61; Si -2.30 0.76 -0.87; Ti 1.51 -2.39 -0.35; Si 0.92 -1.21 2.43; Si 1.49 2.22 1.36; Si -2.96 -0.06 1.41; Si -1.09 -2.49 -1.96"}, "total_energies_over_the_lowest_site's_on_the_searches'_settings_eV": {"an_even_sample_of_the_places": [["3 Ti", 0.64], ["3 Ti", 1.09], ["3 Ti", 1.21], ["3 Ti", 1.21], ["1 Si, 2 Ti", 1.81], ["3 Ti", 1.96], ["2 Si, 2 Ti", 2.2], ["1 Si, 3 Ti", 2.06], ["1 Si, 2 Ti", 2.64], ["1 Si, 3 Ti", 3.08]], "one_period_of_the_chain": [{"from": "1 Si, 4 Ti", "site_eV": 1.31, "jump_Å": 2.6, "through": "1 Si, 3 Ti", "converged_saddle_eV": 2.11}, {"from": "1 Si, 3 Ti", "site_eV": 1.76, "jump_Å": 1.6, "through": "3 Ti", "rough_path's_top_eV": 2.07}, {"from": "3 Ti", "site_eV": 2.04, "jump_Å": 1.5, "saddle": "none on the potential"}, {"from": "3 Ti", "site_eV": 1.21, "jump_Å": 1.7, "through": "3 Ti", "top_eV": 1.59}, {"from": "4 Ti", "site_eV": 1.24, "jump_Å": 1.8, "through": "4 Ti", "rough_path's_top_eV": 1.55}, {"from": "4 Ti", "site_eV": 1.56, "jump_Å": 2.4, "through": "2 Ti", "top_eV": 1.62}, {"from": "4 Ti", "site_eV": 0.78, "jump_Å": 1.5, "through": "1 Si, 3 Ti", "top_eV": 1.73}, {"from": "1 Si, 2 Ti", "site_eV": 1.45, "jump_Å": 0.6, "saddle": "none on the potential"}, {"from": "3 Ti", "site_eV": 1.39, "jump_Å": 0.6, "saddle": "none on the potential"}, {"from": "4 Ti", "site_eV": 1.73, "jump_Å": 1.2, "through": "2 Ti", "top_eV": 1.69}, {"from": "1 Si, 2 Ti", "site_eV": 1.43, "jump_Å": 0.7, "through": "2 Ti", "top_eV": 1.43}, {"from": "2 Ti", "site_eV": 1.11, "jump_Å": 0.4, "through": "2 Ti", "top_eV": 1.25}, {"from": "2 Ti", "site_eV": 1.16, "jump_Å": 0.5, "through": "1 Si, 2 Ti", "top_eV": 1.45}, {"from": "1 Si, 2 Ti", "site_eV": 1.53, "jump_Å": 1.3, "through": "1 Si, 1 Ti", "top_eV": 1.57}, {"from": "2 Ti", "site_eV": 1.04, "jump_Å": 1.5, "through": "1 Ti", "top_eV": 1.33}, {"from": "1 Si, 2 Ti", "site_eV": 1.13, "jump_Å": 0.1, "through": "1 Si, 2 Ti", "top_eV": 1.14}, {"from": "1 Si, 2 Ti", "site_eV": 1.17, "jump_Å": 1.8, "through": "1 Si, 3 Ti", "top_eV": 1.96}, {"from": "1 Si, 2 Ti", "site_eV": 1.99, "jump_Å": 1.9, "saddle": "none on the potential"}, {"from": "1 Si, 4 Ti", "site_eV": 1.14, "jump_Å": 0.1, "through": "1 Si, 4 Ti", "top_eV": 1.34}, {"from": "4 Ti", "site_eV": 1.04, "jump_Å": 0.1, "through": "1 Si, 4 Ti", "top_eV": 1.29}]}}}, "cell 2": {"search": "On the potential, 220 starts, 100 shakes of the lower sites and 410 rough paths gave sites at 134 places over 1 Å apart, and 56 saddles. No saddles were found to join 4 of the paths that were refined, which count by their highest points. In its further search for the lowest site, 540 starts had the guest in a host atom's place, and that atom in a hole beside it.", "solution_energy_eV": {"r²SCAN": -3.23, "PBEsol": -2.8, "RPBE": -2.53}, "activation_energy_of_permeation_eV": {"r²SCAN": -1.21, "PBEsol": -0.96, "RPBE": -0.75}, "activation_energy_of_diffusion_eV": {"r²SCAN": 2.02, "PBEsol": 1.84, "RPBE": 1.78}, "r²SCAN": {"lowest_site": {"neighbours_Å": "Ti 1.98, Ti 2.12, Ti 2.20, Ti 2.26", "charge_e": -0.84, "cell's_moment_μB": {"with_the_guest": 0.0, "glass_alone": 0.0}, "wavenumbers_per_cm": "238, 309, 473", "partial_volume_Å³": 9.8, "estimated_change_at_a_relaxed_volume_eV": -0.04, "host's_largest_move_Å": "Si 1.85", "without_the_guest": "the glass relaxes to another state, at +0.43 eV on the searches' settings", "atoms_near": "Ti -1.94 0.41 -0.01; Ti 0.96 -1.58 -1.04; Ti 0.00 -1.15 1.87; Ti 1.08 1.72 0.99; Si 2.48 -0.40 0.98; Si -0.70 1.06 2.70; Si 1.01 0.18 -2.95; Si -1.64 -2.46 -1.11; Si -1.53 1.67 -2.30; Ti 2.92 0.97 -1.35; Si -2.37 -2.12 1.10"}, "highest_saddle": {"neighbours_Å": "Ti 2.10, Ti 2.12, Ti 2.19, Si 2.28", "charge_e": -0.89, "cell's_moment_μB": {"with_the_guest": 0.0, "glass_alone": 0.0}, "wavenumbers_per_cm": "162i, 257, 369", "partial_volume_Å³": 11.3, "estimated_change_at_a_relaxed_volume_eV": -0.05, "host's_largest_move_Å": "Si 0.80", "without_the_guest": "the glass relaxes back", "atoms_near": "Ti 1.63 -1.02 -0.84; Ti -0.85 1.92 0.28; Ti -0.95 -1.57 1.20; Si -1.71 -0.71 -1.34; Si 1.89 1.75 0.60; Ti 0.71 0.43 2.66; Ti 0.87 1.90 -1.94; Si -2.82 0.17 0.53; Si 2.04 -1.44 1.57"}, "total_energies_over_the_lowest_site's_on_the_searches'_settings_eV": {"an_even_sample_of_the_places": [["4 Ti", 0.54], ["1 Si, 3 Ti", 1.14], ["1 Si, 2 Ti", 1.3], ["1 Si, 3 Ti", 1.22], ["1 Si, 3 Ti", 1.22], ["1 Si, 2 Ti", 1.5], ["5 Ti", 2.12], ["1 Si, 3 Ti", 2.21], ["1 Si, 4 Ti", 2.32], ["2 Si, 2 Ti", 2.83]], "one_period_of_the_chain": [{"from": "4 Ti", "site_eV": 0.93, "jump_Å": 2.3, "through": "1 Si, 4 Ti", "converged_saddle_eV": 2.01}, {"from": "1 Si, 3 Ti", "site_eV": 1.22, "jump_Å": 2.9, "through": "2 Ti", "top_eV": 1.88}, {"from": "1 Si, 2 Ti", "site_eV": 1.19, "jump_Å": 1.5, "through": "1 Si, 3 Ti", "top_eV": 1.26}, {"from": "4 Ti", "site_eV": 0.42, "jump_Å": 3.3, "through": "3 Ti", "rough_path's_top_eV": 1.07}, {"from": "4 Ti", "site_eV": 0.63, "jump_Å": 1.2, "through": "3 Ti", "top_eV": 0.54}, {"from": "4 Ti", "site_eV": 0.54, "jump_Å": 3.2, "through": "3 Ti", "rough_path's_top_eV": 1.17}, {"from": "3 Ti", "site_eV": 0.24, "jump_Å": 2.2, "through": "3 Ti", "top_eV": 1.08}]}}}, "cell 3": {"search": "On the potential, 220 starts, 100 shakes of the lower sites and 548 rough paths gave sites at 116 places over 1 Å apart, and 28 saddles. No saddles were found to join 2 of the paths that were refined, which count by their highest points. In its further search for the lowest site, 540 starts had the guest in a host atom's place, and that atom in a hole beside it.", "solution_energy_eV": {"r²SCAN": -3.38, "PBEsol": -3.0, "RPBE": -2.68}, "activation_energy_of_permeation_eV": {"r²SCAN": -1.59, "PBEsol": -1.36, "RPBE": -1.19}, "activation_energy_of_diffusion_eV": {"r²SCAN": 1.8, "PBEsol": 1.64, "RPBE": 1.49}, "r²SCAN": {"lowest_site": {"neighbours_Å": "Ti 2.05, Ti 2.15, Ti 2.16, Ti 2.24", "charge_e": -0.86, "cell's_moment_μB": {"with_the_guest": 0.85, "glass_alone": 0.0}, "wavenumbers_per_cm": "274, 326, 375", "partial_volume_Å³": 8.6, "estimated_change_at_a_relaxed_volume_eV": -0.03, "host's_largest_move_Å": "Si 1.09", "without_the_guest": "the glass relaxes back", "atoms_near": "Ti 1.44 1.29 0.70; Ti 0.72 -1.56 1.30; Ti 0.37 -0.76 -1.98; Ti -1.88 1.08 0.53; Si 1.63 1.52 -1.90; Si -1.43 1.53 -2.06; Si -0.42 -2.89 -0.55; Si -1.62 -1.06 2.31; Ti -2.62 -1.55 -0.33; Si -0.42 2.95 1.28; Si 1.35 0.15 2.95; Si 2.15 -2.40 -0.66"}, "highest_saddle": {"neighbours_Å": "Ti 1.97, Si 2.22, Ti 2.33", "charge_e": -0.85, "cell's_moment_μB": {"with_the_guest": 0.0, "glass_alone": 0.0}, "wavenumbers_per_cm": "173i, 150, 388", "partial_volume_Å³": 13.0, "estimated_change_at_a_relaxed_volume_eV": -0.07, "host's_largest_move_Å": "Si 1.33", "without_the_guest": "the glass relaxes to another state, at +0.14 eV on the searches' settings", "atoms_near": "Ti 0.14 -0.33 1.93; Si -1.57 0.96 -1.24; Ti -1.32 -1.65 -0.97; Ti -0.92 2.16 1.19; Ti 1.77 2.22 0.38; Si 1.61 1.16 -2.13; Si 1.39 -1.54 -2.10; Si -2.89 0.30 0.57; Si 2.64 0.10 1.35; Si -0.96 -2.62 1.34; Ti 2.07 -2.31 0.44"}, "total_energies_over_the_lowest_site's_on_the_searches'_settings_eV": {"an_even_sample_of_the_places": [["4 Ti", 0.38], ["5 Ti", 1.15], ["3 Ti", 0.96], ["3 Ti", 1.56], ["1 Si, 4 Ti", 1.49], ["1 Si, 3 Ti", 1.67], ["2 Si, 2 Ti", 1.68], ["1 Si, 3 Ti", 1.89], ["3 Ti", 2.38], ["1 Si, 3 Ti", 2.69]], "one_period_of_the_chain": [{"from": "4 Ti", "site_eV": 0.61, "jump_Å": 2.9, "through": "1 Si, 2 Ti", "converged_saddle_eV": 1.75}, {"from": "3 Ti", "site_eV": 1.24, "jump_Å": 2.0, "through": "3 Ti", "top_eV": 2.04}, {"from": "3 Ti", "site_eV": 2.03, "jump_Å": 0.2, "through": "3 Ti", "top_eV": 2.02}, {"from": "4 Ti", "site_eV": 2.0, "jump_Å": 1.8, "through": "3 Ti", "top_eV": 1.97}, {"from": "1 Si, 3 Ti", "site_eV": 1.24, "jump_Å": 0.1, "through": "1 Si, 3 Ti", "top_eV": 1.15}, {"from": "1 Si, 3 Ti", "site_eV": 1.16, "jump_Å": 0.0, "through": "1 Si, 3 Ti", "top_eV": 1.19}, {"from": "1 Si, 3 Ti", "site_eV": 0.97, "jump_Å": 1.5, "through": "1 Si, 2 Ti", "top_eV": 1.68}, {"from": "1 Si, 3 Ti", "site_eV": 1.62, "jump_Å": 1.4, "through": "1 Si, 2 Ti", "top_eV": 1.71}, {"from": "1 Si, 3 Ti", "site_eV": 1.33, "jump_Å": 1.2, "through": "1 Si, 3 Ti", "top_eV": 1.33}, {"from": "4 Ti", "site_eV": 1.03, "jump_Å": 1.5, "through": "3 Ti", "top_eV": 1.07}, {"from": "4 Ti", "site_eV": 0.38, "jump_Å": 2.1, "through": "2 Ti", "top_eV": 1.51}, {"from": "3 Ti", "site_eV": 0.95, "jump_Å": 0.0, "through": "3 Ti", "top_eV": 0.97}, {"from": "3 Ti", "site_eV": 0.89, "jump_Å": 0.5, "through": "3 Ti", "top_eV": 0.91}]}}}}, "doubts": ["Some of these results are doubtful; see the notes after them."], "notes_on_the_results": {"doubts": ["In cell 1, at the lowest site one of the host's Si atoms has moved 1.9 Å, to another place. The search can miss lower sites of that sort, and the way to this one wasn't calculated.", "In cell 2, at the lowest site one of the host's Si atoms has moved 1.9 Å, to another place. The search can miss lower sites of that sort, and the way to this one wasn't calculated."]}, "run_times": ["r²SCAN relaxation of the glass alone, in VASP, 3 runs (108 atoms): 544 to 946 s each on 16 vCPUs (AMD EPYC).", "a map of the guest's sites and hops on the learned potential PET-MAD-S 1.6, 3 runs (109 atoms): 3,140 to 8,957 s each on 32 vCPUs (AMD EPYC, Intel Xeon).", "r²SCAN single points, relaxations and vibrations at the guest's sites, in VASP, 5 runs (109 atoms): 2,059 to 3,735 s each on 32 vCPUs (AMD EPYC, Intel Xeon).", "final r²SCAN single point without spin, in VASP, 9 runs (108 to 109 atoms): 1,022 to 2,523 s each on 32 vCPUs (AMD EPYC, Intel Xeon).", "final r²SCAN single point with spin, in VASP, 4 runs (108 to 109 atoms): 2,447 to 4,019 s each on 32 vCPUs (AMD EPYC, Intel Xeon).", "r²SCAN single points with and without spin, in VASP, 6 runs (109 atoms): 624 to 1,340 s each on 16 vCPUs (AMD EPYC, Intel Xeon).", "final PBEsol single point without spin, in VASP, 9 runs (108 to 109 atoms): 347 to 520 s each on 32 vCPUs (AMD EPYC, Intel Xeon).", "final RPBE single point without spin, in VASP, 9 runs (108 to 109 atoms): 379 to 529 s each on 32 vCPUs (AMD EPYC, Intel Xeon).", "r²SCAN relaxation of the glass with its guest taken out, in VASP, 14 runs (108 atoms): 818 to 3,683 s each on 16 vCPUs (AMD EPYC, Intel Xeon).", "r²SCAN single points, saddles and vibrations along the guest's chains of hops, in VASP, 3 runs (109 atoms): 5,115 to 17,351 s each on 32 vCPUs (AMD EPYC, Intel Xeon).", "the guest in the host's atoms' places, on the learned potential PET-MAD-S 1.6, 3 runs (109 atoms): 837 to 877 s each on 32 vCPUs (AMD EPYC, Intel Xeon).", "r²SCAN single points of the guest's gas or crystal, in VASP (2 atoms): 250 s on 16 vCPUs (Intel Xeon).", "PBEsol single points of the guest's gas or crystal, in VASP (2 atoms): 228 s on 16 vCPUs (AMD EPYC).", "RPBE single points of the guest's gas or crystal, in VASP (2 atoms): 241 s on 16 vCPUs (AMD EPYC)."]}